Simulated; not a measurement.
{"formula": "Na4P4O8N4H4·2H2O", "space_group": "C2/c", "property": "relaxed structure and formation energy", "method": {"name": "r²SCAN", "program": "dft", "known_error": "On oxides and halides in our tests, it missed measured formation enthalpies by 0.07 eV per atom and volumes by 1% on average. Its competing phases and elements may have used any of our builds. Put on one zero, their energies agreed within 0.13 meV per atom in nine of ten, but about one magnetic run in fifty ended in another state."}, "notes": ["A learned potential took the relaxation's first steps, and DFT finished it. No distortion of lower symmetry was looked for, except any that an order of spins or orbitals brings, so the crystal may be unstable against one.", "The hull is built from a list of measured and predicted phases of these elements, in the same method. Most of those were relaxed by a learned potential and then loosely by DFT, which in a few left the potential's cell as it was.", "The formation energy leaves out zero-point energy, which matters with so much hydrogen, and in our tests those of compounds rich in N–H bonds lay 0.06 to 0.19 eV per atom below their measured enthalpies.", "A label such as Na1 counts that element's sites, in the structure's order.", "Our list of phases has no other structure of this formula, so none was compared.", "The gap in r²SCAN is typically 20 to 30% too narrow, by our tests."], "values": {"formation_energy_eV_per_atom": -1.539, "energy_above_hull_meV_per_atom": 37, "cohesive_energy_eV_per_atom": 4.34, "band_gap_eV": 5.35, "gap_is_direct": true, "least_direct_gap_eV": 5.35, "density_g_per_cm3": 2.29, "volume_Å3_per_atom": 10.64, "magnetic_order": "none", "dimensions_of_bonding": 3, "is_polar": false, "nearest_neighbours_Å": {"O–H": 0.97, "N–H": 1.02, "P–O": 1.5, "Na–O": 2.29}, "neighbours": {"Na1": "5 O at 2.29 to 2.38 Å [NaO₅ trigonal bipyramid]", "Na2": "5 O at 2.29 to 2.49 Å and 1 N at 3.09 Å [1 more N at 3.55 Å]", "P1 and P2": "2 O at 1.50 to 1.51 Å (118° apart) and 2 N at 1.67 to 1.68 Å", "O1, O2, O3 and O4": "1 P at 1.50 to 1.51 Å and 2 Na at 2.29 to 2.49 Å", "O5": "2 H at 0.97 and 0.98 Å (103° apart) and 2 Na at 2.34 and 2.41 Å (Na–O–Na 98°)", "N1": "1 H at 1.02 Å and 2 P at 1.67 and 1.68 Å (P–N–P 127°)", "N2": "1 H at 1.02 Å, 2 P at 1.67 and 1.68 Å (P–N–P 126°) and 1 Na at 3.09 Å", "H1 and H2": "1 N at 1.02 Å, facing 1 O at 2.03 to 2.05 Å (N–H···O 164°)", "H3": "1 O at 0.98 Å, facing 1 O at 1.71 Å (O–H···O 167°)", "H4": "1 O at 0.97 Å, facing 1 O at 1.93 Å (O–H···O 160°)"}, "shortest_distances_of_other_pairs_Å": {"Na–P": 3.19, "Na–Na": 3.48}, "lowest_mixture_of_other_formulas": [{"formula": "NaPO3NH3", "space_group": "P6_3", "share_of_atoms": 0.72, "formation_energy_eV_per_atom": -1.535, "structure_is_from": "the Materials Project"}, {"formula": "Na4P2O7", "space_group": "P2_12_12_1", "share_of_atoms": 0.173, "formation_energy_eV_per_atom": -2.422, "structure_is_from": "the Materials Project"}, {"formula": "PN2H", "space_group": "P2_12_12_1", "share_of_atoms": 0.107, "formation_energy_eV_per_atom": -0.476, "structure_is_from": "the Materials Project"}], "energy_above_that_mixture_meV_per_atom": 37}, "structure": {"cell": {"a": 22.196, "b": 5.136, "c": 15.615, "beta": 134.16}, "sites": [["Na", "8f", 0.0962, 0.1573, 0.1051], ["Na", "8f", 0.2455, 0.4267, 0.0949], ["P", "8f", 0.0544, 0.3363, 0.4224], ["P", "8f", 0.1191, 0.4618, 0.312], ["O", "8f", 0.0226, 0.086, 0.4287], ["O", "8f", 0.1163, 0.4933, 0.536], ["O", "8f", 0.1541, 0.2897, 0.8827], ["O", "8f", 0.1718, 0.3124, 0.301], ["O", "8f", 0.2069, 0.1438, 0.7136], ["N", "8f", 0.0256, 0.462, 0.6755], ["N", "8f", 0.0988, 0.2567, 0.3724], ["H", "8f", 0.0127, 0.2687, 0.6554], ["H", "8f", 0.1063, 0.0627, 0.3678], ["H", "8f", 0.1734, 0.2869, 0.6562], ["H", "8f", 0.2496, 0.1158, 0.7122]], "relaxed_in": "r²SCAN", "before_relaxation": {"source": "a calculated one from the Materials Project", "space_group": "C2/c", "cell": {"a": 22.399, "b": 5.268, "c": 15.71, "beta": 134}, "sites": [["Na", "8f", 0.0957, 0.1582, 0.1033], ["Na", "8f", 0.2468, 0.433, 0.0948], ["P", "8f", 0.0542, 0.3395, 0.4225], ["P", "8f", 0.1183, 0.4622, 0.3105], ["O", "8f", 0.022, 0.0946, 0.4283], ["O", "8f", 0.1172, 0.4895, 0.5373], ["O", "8f", 0.1541, 0.2956, 0.8825], ["O", "8f", 0.1707, 0.314, 0.2991], ["O", "8f", 0.206, 0.1399, 0.7135], ["N", "8f", 0.0253, 0.4603, 0.6739], ["N", "8f", 0.0977, 0.2611, 0.3707], ["H", "8f", 0.0122, 0.2702, 0.6554], ["H", "8f", 0.1028, 0.0708, 0.3628], ["H", "8f", 0.1726, 0.2817, 0.6562], ["H", "8f", 0.2492, 0.1141, 0.7126]]}}, "notes_on_the_results": {"notes": ["Through its 5 O, Na1 shares edges with 2 Na, and corners with 1 Na (Na–O–Na 105°) and 4 P. Through its 5 O and 1 N, Na2 shares edges with 2 Na and 2 P, and corners with 1 Na (Na–O–Na 105°) and 2 P. Through its 2 O and 2 N, each P shares an edge with 1 Na, and corners with 3 Na and 2 P (P–N–P 126 to 127°).", "The formation energy is relative to bcc Na, black P (measured enthalpies usually start from red P or else from white P, which lies higher), O₂ molecules, N₂ molecules and H₂ molecules.", "The relaxed crystal is itself among the listed phases, one from the Materials Project, and the Materials Project or the COD lists a sample in its space group.", "No moments survive from a start with parallel spins.", "The band gap is direct, at Γ."]}, "run_times": {"relaxation_and_ground_state": ["The learned potential PET-MAD, first guess at the structure, which DFT may not use (60 atoms): 17 s on 4 vCPUs (AMD EPYC).", "r²SCAN single point, 2 runs (60 atoms): 18 s (24 k-points, spin-polarised) and 50 s (81 k-points) on 16 vCPUs.", "r²SCAN relaxation (60 atoms, 24 k-points, 6 steps): 20 s on 16 vCPUs (AMD EPYC).", "r²SCAN single point with band energies, 2 runs (60 atoms, 24 k-points): 11 s (bands at 5 k-points) and 29 s (bands at 59 k-points) on 16 vCPUs (AMD EPYC).", "Together these used 35 vCPU-minutes."]}}